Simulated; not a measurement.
{"formula": "BaMg4Sn2", "space_group": "P4_2/mnm", "property": "relaxed structure and formation energy", "method": {"name": "r²SCAN", "program": "dft", "known_error": "On alloys and other crystals with few anions or none in our tests, it missed measured formation enthalpies by 0.05 eV per atom and volumes by 1.5% on average. Its competing phases and elements may have used any of our builds. Put on one zero, their energies agreed within 0.13 meV per atom in nine of ten, but about one magnetic run in fifty ended in another state."}, "notes": ["A learned potential took the relaxation's first steps, and DFT finished it. No distortion of lower symmetry was looked for, except any that an order of spins or orbitals brings, so the crystal may be unstable against one.", "The values with spin–orbit coupling rest on a further run, with no atom moved. All the others leave it out.", "The hull is built from a list of measured and predicted phases of these elements, in the same method. Most of those were relaxed by a learned potential and then loosely by DFT, which in a few left the potential's cell as it was.", "The states at the Fermi level are averaged over about 0.1 eV.", "The formation energy is relative to bcc Ba, hcp Mg and grey Sn.", "Our list of phases has no other structure of this formula, so none was compared.", "r²SCAN puts grey tin, the reference for Sn, about 0.1 eV per atom too far below white tin, the metal (against the real difference in Mehl et al., arXiv:2010.07168). So a metal's formation energy can be about 0.1 eV too high for each Sn atom, as our fit to measured intermetallics also finds, with a wide scatter. That changes its energy above the hull only where elemental Sn is a competing phase."], "values": {"formation_energy_eV_per_atom": -0.396, "energy_above_hull_meV_per_atom": 19, "cohesive_energy_eV_per_atom": 2.6, "band_gap_eV": 0.0, "states_at_fermi_level_per_eV_per_atom": 0.4, "unenhanced_sommerfeld_coefficient_mJ_per_K2_per_mol_of_atoms": 0.93, "density_g_per_cm3": 4.06, "volume_Å3_per_atom": 27.58, "magnetic_order": "none", "formation_energy_with_spin_orbit_eV_per_atom": -0.398, "band_gap_with_spin_orbit_eV": 0.0, "states_at_fermi_level_with_spin_orbit_per_eV_per_atom": 0.4, "dimensions_of_bonding": 3, "is_polar": false, "nearest_neighbours_Å": {"Mg–Sn": 2.99, "Ba–Sn": 3.64}, "neighbours": {"Ba": "6 Sn at 3.64 Å and 12 Mg (8 at 3.97 and 4 at 4.03 Å)", "Mg": "3 Sn at 2.99 Å, 6 Mg (1 at 3.28 and 5 at 3.29 Å) and 3 Ba (2 at 3.97 and 1 at 4.03 Å)", "Sn": "6 Mg at 2.99 Å and 3 Ba at 3.64 Å"}, "lowest_mixture_of_other_formulas": [{"formula": "Ba2Mg12Sn7", "space_group": "P-3", "share_of_atoms": 0.6, "formation_energy_eV_per_atom": -0.392, "structure_is_from": "Alexandria"}, {"formula": "BaMgSn", "space_group": "P4/nmm", "share_of_atoms": 0.257, "formation_energy_eV_per_atom": -0.699}, {"formula": "Mg", "share_of_atoms": 0.143}], "energy_above_that_mixture_meV_per_atom": 19}, "structure": {"cell": {"a": 9.095, "c": 4.668}, "sites": [["Ba", "2a", 0, 0, 0], ["Mg", "8i", 0.158, 0.5866, 0], ["Sn", "4f", 0.2832, 0.2832, 0]], "relaxed_in": "r²SCAN", "before_relaxation": {"source": "a calculated one from the Alexandria database", "space_group": "P4_2/mnm", "cell": {"a": 9.109, "c": 4.703}, "sites": [["Ba", "2a", 0, 0, 0], ["Mg", "8i", 0.1583, 0.5874, 0], ["Sn", "4f", 0.2849, 0.2849, 0]]}}, "notes_on_the_results": {"notes": ["The relaxed crystal is itself among the listed phases, one from Alexandria.", "No moments survive from a start with parallel spins."]}, "run_times": {"relaxation_and_ground_state": ["The learned potential PET-MAD, first guess at the structure, which DFT may not use (14 atoms): 12 s on 4 vCPUs (Intel Xeon).", "r²SCAN single point, 4 runs (14 atoms): from 6 s (80 k-points, light settings) to 26 s (80 k-points, spin-polarised, light settings) on 4 vCPUs, summing to 57 s.", "r²SCAN relaxation (14 atoms, 108 k-points, 5 steps): 13 s on 16 vCPUs (AMD EPYC).", "r²SCAN single point with band energies (14 atoms, 108 k-points, bands at 84 k-points): 14 s on 16 vCPUs (AMD EPYC).", "r²SCAN single point with density of states (14 atoms, 54 k-points, 432-point k-mesh for the density of states): 24 s on 4 vCPUs (Intel Xeon 6975P-C).", "r²SCAN+SOC single point with density of states (14 atoms, 54 k-points, 432-point k-mesh for the density of states): 22 s on 16 vCPUs (AMD EPYC).", "Together these used 19 vCPU-minutes."]}}